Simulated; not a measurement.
{"formula": "VFeAl12", "space_group": "Amm2", "property": "relaxed structure and formation energy", "method": {"name": "r²SCAN", "program": "dft", "known_error": "On magnetic metals in our tests, it missed measured formation enthalpies by 0.08 eV per atom and volumes by 2% on average. Its competing phases and elements may have used any of our builds. Put on one zero, their energies agreed within 0.13 meV per atom in nine of ten, but about one magnetic run in fifty ended in another state."}, "notes": ["A learned potential took the relaxation's first steps, and DFT finished it. No distortion of lower symmetry was looked for, except any that an order of spins or orbitals brings, so the crystal may be unstable against one.", "The hull is built from a list of measured and predicted phases of these elements, in the same method. Most of those were relaxed by a learned potential and then loosely by DFT, which in a few left the potential's cell as it was.", "In our tests the cohesive energies of 22 transition metals missed by 0.4 eV per atom on average, and a compound carries its elements' errors in proportion.", "The states at the Fermi level are averaged over about 0.1 eV.", "A label such as Al1 counts that element's sites, in the structure's order.", "The formation energy is relative to bcc V, ferromagnetic bcc Fe and fcc Al.", "Our list of phases has no other structure of this formula, so none was compared.", "r²SCAN puts the magnetic metals Cr, Fe and Co too low in energy beside many of their compounds, so one that has been made can seem unstable, most of all where that element is among its competing phases. In our tests, the formation energies of CoSb, Co₂P, Zr₂Co, HfCo₂, FeGe, FeSi and Cr₃Si lay about 0.1 to 0.2 eV per atom above measured ones, but those of Pt's alloys with Cr or Fe (CrPt₃, FePt, FePt₃ and Fe₃Pt) lay about as far below."], "caution": "Some of these results are doubtful; see the notes after them.", "structure": {"cell": {"a": 8.859, "b": 7.549, "c": 6.461}, "sites": [["V", "2a", 0, 0, 0], ["Fe", "2b", 0.5, 0, 0.0814], ["Al", "4c", 0.1517, 0, 0.6736], ["Al", "4c", 0.3512, 0, 0.3917], ["Al", "4d", 0, 0.1877, 0.3246], ["Al", "4e", 0.5, 0.1821, 0.7496], ["Al", "8f", 0.2566, 0.1731, 0.033]], "relaxed_in": "r²SCAN", "before_relaxation": {"source": "a guess, made by putting other elements into another crystal's structure, and relaxing or resizing it with learned potentials", "space_group": "Amm2", "cell": {"a": 8.8, "b": 7.518, "c": 6.473}, "sites": [["V", "2a", 0, 0, 0], ["Fe", "2b", 0.5, 0, 0.0805], ["Al", "4c", 0.1523, 0, 0.6748], ["Al", "4c", 0.3504, 0, 0.3911], ["Al", "4d", 0, 0.1882, 0.3222], ["Al", "4e", 0.5, 0.1826, 0.7502], ["Al", "8f", 0.2567, 0.174, 0.0329]]}}, "values": {"formation_energy_eV_per_atom": -0.097, "energy_above_hull_meV_per_atom": 67, "cohesive_energy_eV_per_atom": 3.84, "band_gap_eV": 0.0, "states_at_fermi_level_per_eV_per_atom": 0.31, "unenhanced_sommerfeld_coefficient_mJ_per_K2_per_mol_of_atoms": 0.73, "density_g_per_cm3": 3.31, "volume_Å3_per_atom": 15.43, "magnetic_order": "antiferromagnetic", "kind_of_order_is_decided_in_this_method": true, "net_moment_μB_per_formula_unit": 0.0, "dimensions_of_bonding": 3, "is_polar": true, "nearest_neighbours_Å": {"Fe–Al": 2.4, "V–Al": 2.5}, "neighbours": {"V": "10 Al at 2.50 to 2.63 Å", "Fe": "10 Al at 2.40 to 2.63 Å", "Al1": "1 V at 2.50 Å and 10 Al at 2.54 to 2.98 Å", "Al2": "1 Fe at 2.40 Å and 10 Al at 2.54 to 3.00 Å", "Al3": "2 V at 2.53 and 2.62 Å and 9 Al at 2.83 to 2.98 Å", "Al4": "2 Fe at 2.55 and 2.63 Å and 9 Al at 2.75 to 3.00 Å", "Al5": "1 Fe at 2.54 Å, 9 Al at 2.61 to 2.95 Å and 1 V at 2.63 Å"}, "lowest_mixture_of_other_formulas": [{"formula": "Al", "share_of_atoms": 0.411}, {"formula": "Fe4Al13", "space_group": "C2/m", "share_of_atoms": 0.304, "formation_energy_eV_per_atom": -0.221, "structure_is_from": "the Materials Project"}, {"formula": "VAl3", "space_group": "I4/mmm", "share_of_atoms": 0.286, "formation_energy_eV_per_atom": -0.336, "structure_is_from": "the Materials Project"}], "energy_above_that_mixture_meV_per_atom": 67}, "notes_on_the_results": {"notes": ["The relaxed crystal is itself among the listed phases, one built by analogy with a form of MnFeAl₁₂.", "DFT often gives a metal weak moments that the real one lacks, so this one's may not be real."]}, "run_times": {"relaxation_and_ground_state": ["The learned potential PET-OMat, first guess at the structure, which DFT may not use (14 atoms): 9 s on 4 vCPUs (AMD EPYC).", "r²SCAN single point, 2 runs (14 atoms): 17 s (216 k-points, light settings) and 19 s (48 k-points, spin-polarised) on 4 vCPUs (AMD EPYC).", "r²SCAN single point, 24 runs: from 9 s (14 atoms, 216 k-points, spin-polarised, light settings) to 82 s (28 atoms, 96 k-points, spin-polarised, light settings) on 16 vCPUs (AMD EPYC), summing to 11 min.", "r²SCAN relaxation, 6 runs: from 20 s (14 atoms, 480 k-points, 4 steps) to 59 s (28 atoms, 240 k-points, spin-polarised, 4 steps) on 16 vCPUs (AMD EPYC), summing to 3.8 min.", "r²SCAN single point (14 atoms, 192 k-points, spin-polarised, light settings): 74 s on 16 vCPUs (AMD EPYC).", "r²SCAN single point with band energies (28 atoms, 240 k-points, bands at 120 k-points, spin-polarised): 1.7 min on 16 vCPUs (AMD EPYC).", "Together these used 4.7 vCPU-hours."]}}